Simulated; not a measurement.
{"guest": "Nb", "face": "RhAl(110)", "about": "Nb in place of Rh, from the face inwards. That bears on whether it gathers at the face of a growing film of RhAl, or is buried in it. The face was cut from the crystal with a = 2.99 Å, with Al and Rh outermost.", "method": "Plane-wave PAW DFT in VASP 6.6.1, with its usual datasets at 450 eV. rev-vdW-DF2 made the structures, from the proposals of the learned potential PET-MAD. RPBE, BEEF-vdW and r²SCAN+rVV10 are single points on those, with all lengths scaled to each one's own lattice. The face is an ideal one, in a small cell with no other defect, and energies are electronic unless they say otherwise. The slab is Al36Rh36, 10.7 Å thick with its lowest 24 atoms held, in a cell of 0.76 nm² by 24.1 Å. Its k-mesh is 3×3 for structures and 4×4 shifted for energies, which are extrapolated from a Gaussian smearing of 0.2 eV, and have a dipole correction. The slab's runs have no spin, and each state was tested for a magnet from one start in rev-vdW-DF2. Against rev-vdW-DF2's, lengths are +1.1% in RPBE, +0.7% in BEEF-vdW, -0.5% in r²SCAN+rVV10. The guest is counted from solid Nb, and the atom that it replaces from solid Rh, which needn't be in equilibrium with this compound.", "search": "One Rh atom was replaced in each of 3 of its planes. At each site, PET-MAD relaxed 32 starts up to 1.5 Å off the site, and DFT the lowest one or two that stayed within 2.4 Å of it and left the other atoms on theirs. Any structure in which whole planes of the film had slid was set aside, even if lower, since these values are for the unfaulted film. The guest may be lower between the atoms, on top of the face, or where a neighbour has filled the site, none of which is sought here, and nor is any barrier.", "known_errors": ["Our check against measurements, mostly quoted ones, had only lone atoms in pure metals, with no halogen and only two on a lattice site. It added the interstitials' zero-point energies. For the deepest H's energy against the enthalpy of solution in the bulk, in 14 cases (H), rev-vdW-DF2 was off by a mean 0.11 eV (24% of their mean size), and by 21% in the changes between them, which met our mark. The first figure is 42% in RPBE, 52% in BEEF-vdW and 23% in r²SCAN+rVV10. For the face's state against the deepest, beside the enthalpy of segregation, in 15 cases (C, S, Si and H), rev-vdW-DF2 was off by a mean 0.29 eV (23% of their mean size), and by 56% in the changes between them, which missed our mark. The first figure is 25% in RPBE, 25% in BEEF-vdW and 30% in r²SCAN+rVV10. Those on a lattice site were off by 0.70 eV (50%) and 0.75 eV (79%), against measurements that we had marked beforehand as weak.", "In random samples, the differences between a case's states and tops moved by a mean 0.01 eV (1% of their mean size) and at most 0.10 eV, in 174 cases, with two more k-points each way in rev-vdW-DF2. Lone atoms' formation energies then moved by a mean 0.01 eV (1% of their mean size) and at most 0.14 eV, in 171 cases. The Bader charges' grid wasn't tested.", "Our DFT code, a second code with its own datasets, differed on the energies between states and tops by a mean 0.02 eV (1% of their mean size) and at most 0.14 eV, in 122 cases, and in r²SCAN+rVV10 by a mean 0.02 eV (1% of their mean size) and at most 0.15 eV, in 122 cases. It didn't repeat the formation energies.", "On lattice sites, a larger slab moved those differences in rev-vdW-DF2 by a mean 0.11 eV (13% of their mean size) and at most 0.53 eV, in 18 cases, and the formation energies by a mean 0.09 eV (5% of their mean size) and at most 0.59 eV, in 20 cases.", "Between the atoms, a larger slab moved those differences in rev-vdW-DF2 by a mean 0.08 eV (4% of their mean size) and at most 0.37 eV, in 9 cases, and the formation energies by a mean 0.05 eV (4% of their mean size) and at most 0.20 eV, in 9 cases.", "With three times the starts, on the same potential, 1 of 119 states and 1 of 15 tops were new or over 0.05 eV lower."], "sites": [{"site_under_the_outermost_atoms_Å": 0.2, "the_guest_lies": "in the site", "formation_energy_eV": {"rev-vdW-DF2": 2.48, "RPBE": 2.44, "BEEF-vdW": 2.53, "r²SCAN+rVV10": 2.5, "range": "0.09 eV, 4% of their mean size", "signs": "agree"}, "energy_over_that_at_4.3_Å_eV": {"rev-vdW-DF2": -0.75, "RPBE": -0.65, "BEEF-vdW": -0.58, "r²SCAN+rVV10": -0.98, "range": "0.40 eV, 54% of their mean size", "signs": "agree"}, "in_rev-vdW-DF2": {"move_off_the_site_Å": 0.37, "height_over_the_clean_face's_outermost_atoms_Å": 0.18, "nearest_neighbours_Å": {"Al": [2.7, 2.7, 2.73, 2.73, 2.81, 2.81], "Rh": [2.92, 2.92, 3.18, 3.18]}, "bader_charge_e": 0.1, "largest_move_of_a_film_atom_Å": 0.14, "it_and_its_neighbours_Å": "Nb 0.00 0.00 0.18; Al 1.55 2.21 0.02; Al -1.55 -2.21 0.02; Al 2.63 -0.73 0.02; Al -2.63 0.73 0.02; Al 0.50 -1.39 -2.20; Al -0.50 1.40 -2.20; Rh 0.98 -2.73 -0.19; Rh -0.98 2.73 -0.19; Rh -1.95 -0.69 -2.23; Rh 1.95 0.69 -2.23"}}, {"site_under_the_outermost_atoms_Å": 2.3, "the_guest_lies": "in the site", "formation_energy_eV": {"rev-vdW-DF2": 2.48, "RPBE": 2.48, "BEEF-vdW": 2.57, "r²SCAN+rVV10": 2.62, "range": "0.14 eV, 6% of their mean size", "signs": "agree"}, "energy_over_that_at_4.3_Å_eV": {"rev-vdW-DF2": -0.75, "RPBE": -0.61, "BEEF-vdW": -0.54, "r²SCAN+rVV10": -0.86, "range": "0.32 eV, 46% of their mean size", "signs": "agree"}, "in_rev-vdW-DF2": {"move_off_the_site_Å": 0.46, "height_over_the_clean_face's_outermost_atoms_Å": -1.8, "nearest_neighbours_Å": {"Rh": [2.53, 2.53, 2.99, 2.99], "Al": [2.73, 2.73, 2.75, 2.75, 2.8, 2.8, 2.9, 2.9]}, "bader_charge_e": 0.57, "largest_move_of_a_film_atom_Å": 0.47, "it_and_its_neighbours_Å": "Nb 0.00 0.00 -1.80; Rh -1.87 -0.66 -0.23; Rh 1.87 0.66 -0.23; Al 1.52 2.22 -2.23; Al -1.52 -2.23 -2.23; Al -2.61 0.76 -2.22; Al 2.61 -0.77 -2.22; Al -0.59 1.62 0.41; Al 0.59 -1.62 0.41; Al 0.50 -1.40 -4.29; Al -0.50 1.40 -4.29; Rh -1.00 2.79 -2.24; Rh 1.00 -2.79 -2.24"}}, {"site_under_the_outermost_atoms_Å": 4.3, "the_guest_lies": "in the site", "formation_energy_eV": {"rev-vdW-DF2": 3.23, "RPBE": 3.1, "BEEF-vdW": 3.11, "r²SCAN+rVV10": 3.48, "range": "0.38 eV, 12% of their mean size", "signs": "agree"}, "in_rev-vdW-DF2": {"move_off_the_site_Å": 0.07, "height_over_the_clean_face's_outermost_atoms_Å": -4.26, "nearest_neighbours_Å": {"Al": [2.66, 2.66, 2.67, 2.67, 2.69, 2.69, 2.69, 2.69], "Rh": [2.94, 2.94, 2.98, 2.98, 3.04, 3.04]}, "bader_charge_e": -0.19, "largest_move_of_a_film_atom_Å": 0.14, "it_and_its_neighbours_Å": "Nb 0.00 0.00 -4.26; Al 1.53 2.17 -4.30; Al -1.53 -2.17 -4.30; Al -2.57 0.72 -4.29; Al 2.57 -0.72 -4.29; Al -0.51 1.44 -6.48; Al 0.51 -1.44 -6.48; Al 0.51 -1.44 -2.05; Al -0.51 1.44 -2.05; Rh 2.01 0.71 -2.23; Rh -2.01 -0.71 -2.23; Rh -0.99 2.81 -4.31; Rh 0.99 -2.81 -4.31; Rh -2.00 -0.71 -6.43; Rh 2.00 0.71 -6.43"}}], "run_times": ["rev-vdW-DF2 single points on a crystal at several volumes in VASP, 3 runs (1 to 2 atoms): 361 to 419 s each on 16 vCPUs (AMD EPYC).", "RPBE single points on a crystal at several volumes in VASP, 3 runs (1 to 2 atoms): 25 to 28 s each on 16 vCPUs (AMD EPYC, Intel Xeon).", "BEEF-vdW single points on a crystal at several volumes in VASP, 3 runs (1 to 2 atoms): 242 to 402 s each on 16 vCPUs (AMD EPYC, Intel Xeon).", "r²SCAN+rVV10 single points on a crystal at several volumes in VASP, 3 runs (1 to 2 atoms): 82 to 111 s each on 16 vCPUs (AMD EPYC).", "a search with the learned potential PET-MAD, 4 runs (72 atoms): 45 to 47 s each on 16 vCPUs (AMD EPYC, Intel Xeon).", "rev-vdW-DF2 relaxation of a slab in VASP, with the learned potential PET-MAD choosing the steps, 5 runs (72 atoms): 695 to 1,335 s each on 16 vCPUs (AMD EPYC, Intel Xeon).", "rev-vdW-DF2 single point on a slab in VASP, with Bader's charges by critic2, 4 runs (72 atoms): 408 to 796 s each on 16 vCPUs (AMD EPYC).", "RPBE, BEEF-vdW and r²SCAN+rVV10 single points on a slab in VASP, 4 runs (72 atoms): 3,312 to 5,434 s each on 16 vCPUs (AMD EPYC).", "rev-vdW-DF2 test for spin in VASP, 4 runs (72 atoms): 2,740 to 9,857 s each on 16 vCPUs (AMD EPYC, Intel Xeon)."]}